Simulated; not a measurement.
{"material": "amorphous Lu₀.₇Hf₀.₃O₁.₂N₀.₃ on GaN", "family": "amorphous insulators on GaN and silicon carbide", "design": {"channel": "GaN", "host": "Lu", "guest": "Hf", "share": 0.3, "nitrogen": 0.2}, "what": "one cell of amorphous Lu₀.₇Hf₀.₃O₁.₂N₀.₃", "formula": "Hf12Lu28N12O48", "method": "Quenched from the melt with the learned potential PET-MAD, which also gave the vibrations, and relaxed with its cell in r²SCAN (our DFT code). The gap with vibrations is from one snapshot, so its difference from the gap at rest is noisy. A gap is at Γ. It passes over one filled level for every 20 anions, and up to as many empty ones that are spread over fewer than ten atoms. The optical permittivity is from r²SCAN in VASP.", "check_against_measurements": {"summary": "Barriers for holes were compared with 18 photoemission values from three groups, mostly of simple oxides on GaN. A change of insulator within one group's values was 0.63 eV off, against 1.03 eV for predicting no change, but among the metal oxides alone it was hardly better than predicting no change. Barriers for electrons failed the same check (1.6 eV off, no better than no change), and oxynitrides, the interface's own dipole and the other properties are unchecked.", "properties": {"barrier for holes": {"bar": "missed, with an error in a change of 0.63 eV, where 0.5 was allowed and predicting no change gives 1.03", "least_change_taken_as_resolved": "0.65 eV"}}, "failed": {"barrier for electrons": "an error in a change of 1.63 eV, against a bar of 0.50 and 1.60 for predicting no change"}}, "known_limit": "Against 12 measured cases on GaN and SiC, ten of this method's conduction edges were within about 0.8 eV, as often high as low. MgO's was about 3 eV too low, and that of an oxide of Al and Ti 1.5 eV too high. So a change in the barrier for electrons between insulators was no better than predicting none.", "caveats": ["By our own rule, a cell is partly crystallised if its cations' strongest Bragg peak is over half a perfect crystal's. Glassy ones have 0.15 to 0.4 of it, and some lie between.", "The hybrid's gaps of these glasses can miss those of real films by about 2 eV either way. Silica's is 9.9 eV against a measured 8.9 (Afanas'ev and Stesmans, 2000), and MgO's barriers on GaN are 2.3 eV for holes and 0.1 for electrons, against a measured 1.2 and 2.8 (Supardan and colleagues, 2019)."], "quench_ps": 13.8, "partly_crystallised": false, "density_g_cm3": 9.724, "optical_permittivity_zz": 4.452, "gap_ev": {"r2scan": 3.307, "hse06": 4.135, "dielectric_dependent_pbe0": 4.663, "dielectric_dependent_pbe0_with_vibrations": 4.565}, "cations": {"Hf": {"anions_around": 5.5, "median_bond_angstrom": 2.095}, "Lu": {"anions_around": 6.214, "median_bond_angstrom": 2.25}}, "largest_force_left_ev_angstrom": 0.015, "structure_from_learned_potential": {"lattice_angstrom": [[11.062, 0.0, 0.0], [0.0, 11.062, 0.0], [0.0, 0.0, 11.062]], "sites_fractional": [["Hf", 0.7708, 0.7853, 0.981], ["Hf", 0.6544, 0.8164, 0.4224], ["Hf", 0.3383, 0.4733, 0.272], ["Lu", 0.1016, 0.5387, 0.5205], ["Lu", 0.8674, 0.9872, 0.2236], ["O", 0.3236, 0.6323, 0.6724], ["N", 0.3968, 0.613, 0.1567], ["Lu", 0.4356, 0.6721, 0.9693], ["O", 0.1866, 0.4281, 0.6678], ["O", 0.686, 0.5124, 0.1392], ["O", 0.2476, 0.5746, 0.3968], ["N", 0.7427, 0.9638, 0.0476], ["O", 0.5456, 0.7746, 0.5738], ["Hf", 0.5841, 0.9126, 0.1574], ["O", 0.8574, 0.145, 0.3344], ["O", 0.5111, 0.5433, 0.8343], ["O", 0.42, 0.3322, 0.6616], ["O", 0.7361, 0.8664, 0.8049], ["Lu", 0.6216, 0.6733, 0.7346], ["N", 0.2078, 0.3802, 0.1765], ["Lu", 0.9896, 0.0775, 0.4753], ["O", 0.7899, 0.6703, 0.6316], ["Hf", 0.1419, 0.5048, 0.0544], ["N", 0.1634, 0.1302, 0.5796], ["Lu", 0.4397, 0.1761, 0.2634], ["O", 0.736, 0.2824, 0.0559], ["Lu", 0.0412, 0.3029, 0.6438], ["Lu", 0.7168, 0.1155, 0.4646], ["O", 0.3455, 0.0804, 0.3993], ["O", 0.2657, 0.767, 0.9369], ["O", 0.8688, 0.2004, 0.5746], ["O", 0.3086, 0.1441, 0.8577], ["O", 0.498, 0.7993, 0.8253], ["Lu", 0.5992, 0.9449, 0.6978], ["N", 0.955, 0.9008, 0.4037], ["Lu", 0.3216, 0.792, 0.2102], ["Lu", 0.8921, 0.9875, 0.85], ["Lu", 0.6587, 0.4484, 0.9503], ["O", 0.4174, 0.8933, 0.0766], ["O", 0.5984, 0.2389, 0.3743], ["Lu", 0.7575, 0.2871, 0.7017], ["O", 0.227, 0.8954, 0.7318], ["O", 0.3633, 0.3228, 0.3885], ["O", 0.0847, 0.3466, 0.444], ["O", 0.2617, 0.8163, 0.4143], ["Lu", 0.2875, 0.9687, 0.5426], ["Lu", 0.6881, 0.3375, 0.2294], ["Lu", 0.9087, 0.8263, 0.5894], ["O", 0.3165, 0.1527, 0.1106], ["O", 0.7871, 0.151, 0.8564], ["Lu", 0.0066, 0.3124, 0.2524], ["O", 0.0299, 0.2249, 0.8182], ["N", 0.5001, 0.5316, 0.3876], ["Hf", 0.3398, 0.4643, 0.7577], ["N", 0.7297, 0.6709, 0.3488], ["O", 0.9324, 0.794, 0.8855], ["O", 0.6919, 0.9622, 0.3089], ["O", 0.7392, 0.6265, 0.8869], ["O", 0.5638, 0.097, 0.1426], ["Lu", 0.1441, 0.0755, 0.1217], ["Lu", 0.3931, 0.6801, 0.4807], ["Lu", 0.9156, 0.5911, 0.7795], ["N", 0.288, 0.4466, 0.9305], ["O", 0.679, 0.4255, 0.5891], ["O", 0.9785, 0.6095, 0.3829], ["O", 0.9366, 0.4625, 0.6235], ["Hf", 0.5732, 0.6257, 0.2419], ["Lu", 0.9182, 0.2872, 0.9679], ["Lu", 0.8064, 0.5335, 0.4861], ["Lu", 0.3719, 0.9339, 0.8811], ["O", 0.143, 0.8929, 0.1825], ["N", 0.9717, 0.4421, 0.0865], ["O", 0.8387, 0.4125, 0.3197], ["O", 0.4744, 0.3502, 0.1634], ["N", 0.5057, 0.8011, 0.3066], ["O", 0.1094, 0.1401, 0.3147], ["O", 0.9734, 0.1632, 0.1137], ["O", 0.0872, 0.6161, 0.8886], ["O", 0.6161, 0.1606, 0.6431], ["Lu", 0.0739, 0.7906, 0.0192], ["Hf", 0.4626, 0.1824, 0.7606], ["Hf", 0.3687, 0.3021, 0.0182], ["Lu", 0.5217, 0.37, 0.4981], ["N", 0.5283, 0.2815, 0.9092], ["O", 0.1315, 0.6582, 0.158], ["O", 0.5429, 0.0411, 0.866], ["O", 0.612, 0.7413, 0.0761], ["N", 0.0518, 0.6965, 0.6395], ["O", 0.816, 0.4079, 0.8436], ["Hf", 0.1838, 0.7194, 0.7586], ["Hf", 0.6526, 0.1321, 0.9822], ["O", 0.728, 0.9383, 0.5492], ["Hf", 0.2202, 0.2207, 0.4303], ["Lu", 0.0807, 0.7707, 0.3354], ["Lu", 0.8756, 0.5816, 0.2107], ["Lu", 0.1422, 0.073, 0.7762], ["O", 0.9737, 0.9842, 0.6794], ["O", 0.4195, 0.0173, 0.6703], ["O", 0.8939, 0.765, 0.1248], ["O", 0.0789, 0.9879, 0.9481]]}, "structure_after_r2scan": {"lattice_angstrom": [[11.389, -0.159, -0.081], [-0.159, 11.184, -0.04], [-0.081, -0.04, 10.697]], "sites_fractional": [["Hf", 0.7727, 0.7865, 0.9848], ["Hf", 0.6613, 0.8164, 0.4258], ["Hf", 0.3439, 0.475, 0.2718], ["Lu", 0.1001, 0.5382, 0.512], ["Lu", 0.8688, 0.9896, 0.224], ["O", 0.3213, 0.6356, 0.67], ["N", 0.4005, 0.6165, 0.1563], ["Lu", 0.4171, 0.6473, 0.9568], ["O", 0.1826, 0.4264, 0.6608], ["O", 0.6783, 0.5153, 0.1337], ["O", 0.2554, 0.5669, 0.3986], ["N", 0.7499, 0.9634, 0.0492], ["O", 0.5529, 0.7737, 0.5765], ["Hf", 0.5875, 0.9159, 0.1558], ["O", 0.8614, 0.1455, 0.3411], ["O", 0.519, 0.538, 0.8255], ["O", 0.4153, 0.3267, 0.6549], ["O", 0.7269, 0.8588, 0.8082], ["Lu", 0.6268, 0.6794, 0.7417], ["N", 0.2237, 0.3823, 0.1513], ["Lu", 0.9862, 0.0754, 0.4926], ["O", 0.7935, 0.6708, 0.635], ["Hf", 0.1356, 0.5118, 0.0512], ["N", 0.1618, 0.1331, 0.586], ["Lu", 0.4348, 0.168, 0.2592], ["O", 0.7434, 0.285, 0.0641], ["Lu", 0.028, 0.3088, 0.6505], ["Lu", 0.7164, 0.1158, 0.4621], ["O", 0.329, 0.0818, 0.3957], ["O", 0.2647, 0.7655, 0.945], ["O", 0.8639, 0.2027, 0.5854], ["O", 0.3154, 0.1749, 0.8619], ["O", 0.491, 0.7911, 0.829], ["Lu", 0.5978, 0.9458, 0.6978], ["N", 0.9581, 0.9009, 0.4082], ["Lu", 0.3227, 0.7924, 0.2039], ["Lu", 0.8988, 0.9893, 0.8599], ["Lu", 0.6658, 0.4484, 0.9393], ["O", 0.4204, 0.9069, 0.0855], ["O", 0.5929, 0.2346, 0.3731], ["Lu", 0.7397, 0.2798, 0.7127], ["O", 0.2235, 0.8977, 0.7392], ["O", 0.3607, 0.3173, 0.3799], ["O", 0.0773, 0.3433, 0.4419], ["O", 0.266, 0.8125, 0.4154], ["Lu", 0.2801, 0.9689, 0.5447], ["Lu", 0.666, 0.3436, 0.2246], ["Lu", 0.9124, 0.8253, 0.5975], ["O", 0.3043, 0.1502, 0.1134], ["O", 0.7997, 0.1477, 0.8607], ["Lu", 0.9731, 0.2972, 0.269], ["O", 0.0438, 0.2314, 0.8318], ["N", 0.5021, 0.5268, 0.3828], ["Hf", 0.3362, 0.4643, 0.7399], ["N", 0.7299, 0.6719, 0.3492], ["O", 0.9304, 0.7951, 0.8775], ["O", 0.6969, 0.9631, 0.3107], ["O", 0.7475, 0.623, 0.8907], ["O", 0.5712, 0.1017, 0.1426], ["Lu", 0.1379, 0.0726, 0.1331], ["Lu", 0.3998, 0.6845, 0.4767], ["Lu", 0.9124, 0.5909, 0.7822], ["N", 0.2949, 0.4689, 0.9198], ["O", 0.679, 0.4207, 0.5897], ["O", 0.9778, 0.606, 0.374], ["O", 0.9409, 0.4716, 0.6183], ["Hf", 0.5752, 0.6309, 0.237], ["Lu", 0.9199, 0.2868, 0.9714], ["Lu", 0.8021, 0.5313, 0.489], ["Lu", 0.3787, 0.9241, 0.8833], ["O", 0.1454, 0.8911, 0.186], ["N", 0.9766, 0.439, 0.0979], ["O", 0.8207, 0.4093, 0.3213], ["O", 0.4693, 0.3431, 0.1471], ["N", 0.5112, 0.8019, 0.3108], ["O", 0.0987, 0.141, 0.32], ["O", 0.9654, 0.1519, 0.1138], ["O", 0.0832, 0.6181, 0.8874], ["O", 0.609, 0.1492, 0.6319], ["Lu", 0.0728, 0.7915, 0.0171], ["Hf", 0.4679, 0.1822, 0.7578], ["Hf", 0.3347, 0.3109, 0.0253], ["Lu", 0.5221, 0.3662, 0.496], ["N", 0.5851, 0.2763, 0.8659], ["O", 0.1377, 0.6587, 0.158], ["O", 0.5404, 0.0394, 0.8723], ["O", 0.6173, 0.7481, 0.0765], ["N", 0.0599, 0.7031, 0.6271], ["O", 0.8295, 0.4078, 0.8404], ["Hf", 0.1855, 0.72, 0.755], ["Hf", 0.6599, 0.1367, 0.9793], ["O", 0.7343, 0.9423, 0.555], ["Hf", 0.2147, 0.2231, 0.4326], ["Lu", 0.0792, 0.7737, 0.3389], ["Lu", 0.8707, 0.5772, 0.208], ["Lu", 0.1519, 0.0845, 0.7879], ["O", 0.9773, 0.9888, 0.6844], ["O", 0.4165, 0.0103, 0.6735], ["O", 0.9015, 0.7599, 0.1245], ["O", 0.078, 0.987, 0.9525]]}, "run_times": ["r²SCAN and HSE06 on the channel's crystal in our DFT code (4 atoms): 11 s on 16 vCPUs (Intel Xeon).", "melt, quench and vibrations of the glass with PET-MAD, 6 runs (100 atoms): 1,238 to 2,257 s each on 4 vCPUs (AMD EPYC, Intel Xeon).", "r²SCAN relaxation of the glass in our DFT code, 6 runs (100 atoms): 292 to 908 s each on 16 vCPUs (Intel Xeon).", "levels of the glass in our DFT code, once with HSE06 and twice with dielectric-dependent PBE0, 6 runs (100 atoms): 770 to 1,617 s each on 16 vCPUs (Intel Xeon).", "melt and quench of the insulator on the channel with PET-MAD, 10 runs (284 atoms): 658 to 1,977 s each on 16 vCPUs (AMD EPYC, Intel Xeon).", "r²SCAN relaxation of the stack in our DFT code, 10 runs (374 atoms): 599 to 1,873 s each on 16 vCPUs (Intel Xeon)."]}